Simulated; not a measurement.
{"formula": "BiNi9TeS8", "space_group": "P4/mmm", "property": "orbital make-up of the electronic states", "method": {"name": "r²SCAN, with Löwdin's projections of the states", "program": "our DFT code", "known_error": "In our tests on 61 crystals, our DFT code and VASP agreed within 0.05 eV on a centre and 1 point on a share nine times in ten, but another choice of orbitals often changes a share by 10 to 60% of itself, and typically moves a centre by 0.1 eV, or by 0.3 for an early metal's d and 0.7 for a metal's p."}, "notes": ["Our DFT code projects the states on free atoms' orbitals, made orthogonal by Löwdin's method, and our own script averages over energy, so counts and shares are approximate.", "A shell's centre is the mean energy of the middle 80% of its filled states, over all its element's atoms, and its marks are the means around their 10% and 90% points. Its count includes its share of the bonds, so a formally empty shell has one too.", "Energies are from the Fermi level, and states are counted down to −12 eV, or −17 for Bi 6s, Bi 6p, Te 5s, Te 5p and S 3p. A shell may have gaps between its marks, so its centre is a mean and needn't be a level. Weight in a distant band can pull a mark far out, and the centre too.", "Densities of states are of both spins, and are converged to about 5%, except beside narrow peaks and in dips. Those at the Fermi level are averaged over about 0.1 eV, so beside a steep edge they take in its tail.", "The rest of the states lies in shells that aren't named, such as most elements' outer s, or in no orbital, as between the atoms. Most metals' empty p shells aren't projected on, so their neighbours' counts and shares take in part of that weight.", "These states are calculated without spin–orbit coupling, which would split Bi 6p and Te 5p."], "caution": "The crystal's structure or ground state is in some doubt; see the notes after the results.", "values": {"filled_shells": {"Bi 6s": {"electrons_per_atom": 1.9, "centre_eV": -10.89, "lower_mark_eV": -13.7, "upper_mark_eV": -4.4}, "Bi 6p": {"electrons_per_atom": 2.6, "centre_eV": null, "lower_mark_eV": null, "upper_mark_eV": -1.1}, "Ni 3d": {"electrons_per_atom": 8.8, "centre_eV": -2.31, "lower_mark_eV": -4.6, "upper_mark_eV": -1.0}, "Te 5s": {"electrons_per_atom": 1.9, "centre_eV": -12.51, "lower_mark_eV": -12.7, "upper_mark_eV": -7.1}, "Te 5p": {"electrons_per_atom": 4.3, "centre_eV": -4.52, "lower_mark_eV": -6.8, "upper_mark_eV": -1.2}, "S 3p": {"electrons_per_atom": 4.6, "centre_eV": -5.02, "lower_mark_eV": -7.3, "upper_mark_eV": -1.7}}, "states_at_the_fermi_level_per_eV_per_atom": 0.48, "mean_states_per_eV_per_atom_in_ranges_from_the_fermi_level": {"−1.5 to 0 eV": 0.75, "−0.3 to 0 eV": 0.39, "0 to 0.3 eV": 0.55, "0 to 1.5 eV": 0.51}, "shares_at_the_fermi_level_percent": {"Ni 3d": 53, "S 3p": 23, "Te 5p": 12, "Bi 6p": 4, "Bi 6s": 1, "the rest": 7}, "states_at_the_fermi_level_per_eV_per_atom_of_its_element": {"Bi 6s": 0.079, "Bi 6p": 0.36, "Ni 3d": 0.54, "Te 5s": 0.013, "Te 5p": 1.14, "S 3p": 0.26}}, "structure": {"cell": {"a": 7.277, "c": 5.411}, "sites": [["Bi", "1a", 0, 0, 0], ["Ni", "1b", 0, 0, 0.5], ["Ni", "8t", 0.1779, 0.5, 0.2506], ["Te", "1d", 0.5, 0.5, 0.5], ["S", "4j", 0.2711, 0.2711, 0], ["S", "4m", 0.3136, 0, 0.5]], "relaxed_in": "r²SCAN", "starting_structure": "a calculated one from the Materials Project"}, "ground_state": {"method": "r²SCAN", "program": "our DFT code", "energy_above_hull_meV_per_atom": 42, "magnetic_order": "antiferromagnetic", "kind_of_order_is_decided_in_this_method": false}, "notes_on_the_results": {"notes": ["Part of Bi 6p lies far down, among the s bands, which pull its lower mark down to −10.8 eV, and can pull its centre too, which comes out at −4.11 eV, so neither is given as a value.", "Within 1.5 eV of the Fermi level the density of states, per eV and atom and averaged over about 0.1 eV, is highest (1.36) at the lower end of that range. Within 1.5 eV of the Fermi level it is lowest (0.34) at −0.15 eV.", "The remaining notes are on the crystal's structure and ground state.", "The magnetic order is undecided, since the lowest states are too close to rank with confidence. DFT often gives a metal weak moments that the real one lacks, so this one's may not be real."]}, "run_times": {"this_property": ["Our DFT code, r²SCAN single point with density of states (19 atoms, 175 k-points, 972-point k-mesh for the density of states, spin-polarised): 2.7 min on 16 vCPUs (Intel Xeon)."]}}